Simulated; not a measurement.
{"formula": "CsRb2Au3Sb2", "space_group": "R-3m", "property": "relaxed structure and formation energy", "method": {"name": "r²SCAN+rVV10", "program": "our DFT code"}, "notes": ["A learned potential took the relaxation's first steps, and DFT finished it. No distortion of lower symmetry was looked for, except any that an order of spins or orbitals brings, so the crystal may be unstable against one.", "The values with spin–orbit coupling rest on a further run, with no atom moved. All the others leave it out. In our tests on six compounds, our DFT code and VASP differed by 0.01 eV per atom on average in the coupling's effect on the formation energy.", "The hull is built from a list of measured and predicted phases of these elements, in the same method. Most of those were relaxed by a learned potential and then loosely by DFT, which in a few left the potential's cell as it was.", "In our tests the cohesive energies of 22 transition metals missed by 0.4 eV per atom on average, and a compound carries its elements' errors in proportion.", "The formation energy is relative to bcc Cs, bcc Rb, fcc Au and rhombohedral Sb.", "Our list of phases has no other structure of this formula, so none was compared.", "The gap in r²SCAN+rVV10 is typically 20 to 30% too narrow, by our tests."], "structure": {"cell": {"a": 6.475, "c": 21.87}, "sites": [["Cs", "3a", 0, 0, 0], ["Rb", "6c", 0, 0, 0.4196], ["Au", "9d", 0.5, 0, 0.5], ["Sb", "6c", 0, 0, 0.2534]], "relaxed_in": "r²SCAN+rVV10", "before_relaxation": {"source": "a calculated one from the Open Quantum Materials Database", "space_group": "R-3m", "cell": {"a": 6.564, "c": 21.987}, "sites": [["Cs", "3a", 0, 0, 0], ["Rb", "6c", 0, 0, 0.4186], ["Au", "9d", 0.5, 0, 0.5], ["Sb", "6c", 0, 0, 0.2535]]}}, "values": {"formation_energy_eV_per_atom": -0.54, "energy_above_hull_meV_per_atom": 0, "cohesive_energy_eV_per_atom": 2.97, "band_gap_eV": 1.24, "gap_is_direct": false, "least_direct_gap_eV": 1.37, "density_g_per_cm3": 7.14, "volume_Å3_per_atom": 33.09, "magnetic_order": "none", "formation_energy_with_spin_orbit_eV_per_atom": -0.527, "band_gap_with_spin_orbit_eV": 1.16, "least_direct_gap_with_spin_orbit_eV": 1.34, "dimensions_of_bonding": 3, "is_polar": false, "nearest_neighbours_Å": {"Au–Sb": 2.66, "Rb–Rb": 3.51, "Cs–Au": 4.1}, "neighbours": {"Cs": "6 Au at 4.10 Å, 6 Sb at 4.13 Å and 6 Rb at 4.19 Å", "Rb": "1 Rb at 3.51 Å, 4 Sb (1 at 3.64 and 3 at 3.74 Å), 6 Au at 3.68 Å and 3 Cs at 4.19 Å", "Au": "2 Sb at 2.66 Å (180° apart), 4 Au at 3.24 Å, 4 Rb at 3.68 Å and 2 Cs at 4.10 Å", "Sb": "3 Au at 2.66 Å, 4 Rb (1 at 3.64 and 3 at 3.74 Å) and 3 Cs at 4.13 Å"}, "lowest_mixture_of_other_formulas": [{"formula": "Rb3Au3Sb2", "space_group": "R-3m", "share_of_atoms": 0.667, "formation_energy_eV_per_atom": -0.511, "structure_is_from": "the Materials Project"}, {"formula": "Cs3Au3Sb2", "space_group": "R-3m", "share_of_atoms": 0.333, "formation_energy_eV_per_atom": -0.554, "structure_is_by_analogy": true}], "energy_above_that_mixture_meV_per_atom": -15}, "notes_on_the_results": {"notes": ["The relaxed crystal is itself among the listed phases, one from OQMD.", "No moments survive from a start with parallel spins.", "The band gap is indirect, from the zone-boundary point k = (0, 0.5, 1) to the zone-boundary point k = (0, 0, 1.5). The least direct gap lies at the zone-boundary point k = (0, 0.5, 1). Here k is in the reciprocal axes of the conventional cell."], "on_the_method": {"known_error": "On compounds with a large volume per atom in our tests, it missed measured formation enthalpies by 0.06 eV per atom and volumes by 1.7% on average. Its competing phases and elements may have used any of our builds. Put on one zero, their energies agreed within 0.13 meV per atom in nine of ten, but about one magnetic run in fifty ended in another state."}}, "run_times": {"relaxation_and_ground_state": ["The learned potential PET-MAD, first guess at the structure, which DFT may not use (8 atoms): 10 s on 4 vCPUs (Intel Xeon).", "Our DFT code, r²SCAN+rVV10 single point, 3 runs (8 atoms): from 6 s (25 k-points) to 11 s (196 k-points) on 4 vCPUs (AMD EPYC), summing to 25 s.", "Our DFT code, r²SCAN+rVV10 relaxation (8 atoms, 36 k-points, 5 steps): 12 s on 4 vCPUs (AMD EPYC).", "Our DFT code, r²SCAN+rVV10 single point with band energies, 2 runs (8 atoms, 50 k-points): 8 s (bands at 10 k-points) and 15 s (bands at 29 k-points) on 4 vCPUs (AMD EPYC).", "Our DFT code, r²SCAN+rVV10+SOC single point with band energies (8 atoms, 25 k-points, bands at 9 k-points): 5 s on 16 vCPUs (AMD EPYC).", "Together these used 6.0 vCPU-minutes."]}}